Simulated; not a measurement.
{"formula": "Sc3Au2Zn2", "space_group": "Cmmm", "property": "Mössbauer parameters", "of": {"nucleus": "197Au"}, "method": {"name": "r²SCAN", "program": "dft", "known_error": "Those of linear gold(I) were 11 to 38% too small, and those of square-planar gold(III) up to 1.9 mm/s off, most of all where the measured one is near zero."}, "notes": ["Spin–orbit coupling is left out, which can move the gradients at and beside Au. In our tests it moved some heavy elements' by next to nothing, and Bi's in Bi₂Se₃ by over half.", "The line was fitted to shifts from −1.47 to +2.45 mm/s, so one outside that range may be further off."], "structure": {"cell": {"a": 4.039, "b": 19.349, "c": 3.275}, "sites": [["Sc", "2a", 0, 0, 0], ["Sc", "4i", 0, 0.1585, 0], ["Au", "4j", 0, 0.4224, 0.5], ["Zn", "4j", 0, 0.284, 0.5]], "relaxed_in": "r²SCAN", "starting_structure": "a calculated one from the Alexandria database"}, "values": {"sites": {"Au": {"isomer_shift_mm_per_s": null, "quadrupole_splitting_mm_per_s": 1.64, "Vzz_1e21_V_per_m2": 15.4, "asymmetry": 0.05, "Vzz_axis": "along c"}}}, "ground_state": {"method": "r²SCAN", "program": "dft", "energy_above_hull_meV_per_atom": 98, "magnetic_order": "none"}, "notes_on_the_results": {"notes": ["The parameters are for atoms at rest. Velocities are for the γ ray of 77.3 keV. The splitting has the sign of eQVzz, for the ground level's tabulated quadrupole moment Q of +547 mb (Stone, IAEA, INDC(NDS)-0833, 2021).", "At Au the isomer shift comes out as +4.57 mm/s.", "By Löwdin's projections in the DFT code, Au's d orbitals hold 9.61 electrons, and dxy + dx²−y² − (dxz + dyz)/2 − dz² is −0.03, with z along the axis of Vzz. These counts move charge from anions to cations, so they compare only between sites with like neighbours, and to about 0.03 electron. A positive imbalance makes Vzz more positive, but uneven p orbitals, which aren't counted, often outweigh it.", "The isomer shift is against a source in Pt, from the density at the nucleus by a straight line that is fitted to the measured shifts of 12 sites. It misses those by nearly a fifth of their range, so the shift isn't given as a value."]}, "run_times": {"this_property": ["r²SCAN single point with electric field gradients (7 atoms, 3,060 k-points): 72 s on 4 vCPUs (Intel Xeon).", "r²SCAN single point with electric field gradients on a coarser k-mesh as a check (7 atoms, 1,440 k-points): 23 s on 4 vCPUs (Intel Xeon).", "r²SCAN single point (7 atoms, 720 k-points): 49 s on 4 vCPUs (Intel Xeon).", "Together these used 9.6 vCPU-minutes."]}}